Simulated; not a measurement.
{"formula": "ZrSnTe", "space_group": "P4/nmm", "property": "surface energy and work function", "of": {"face": "(0 0 1)", "termination": "Te, with Zr at 1.02 Å beneath it as cut"}, "method": {"name": "r²SCAN on a slab", "program": "dft", "known_error": "In our r²SCAN tests, work functions were 0.2 eV too low on average and up to 0.7 (37 faces of 16 crystals), and five elements' mean surface energies within 21% of measurement; compounds' are untested."}, "notes": ["The surface stress is rough: in our test on one face of a metal, it went from 0.8 to 1.9 N/m with the mesh and the thickness.", "The cut breaks 11.9 Zr–Te (3.13 Å) bonds per nm², for the two new faces together.", "The slab is bare and stoichiometric. A learned potential (PET-OMat) chose its cut and starting positions, from which r²SCAN relaxed it. A reconstruction may have been missed, and no other thickness was tried.", "The values leave out spin–orbit coupling."], "caution": "Some of these results are doubtful; see the notes after them.", "values": {"surface_energy_J_per_m2": 0.36, "work_function_eV": 4.71, "tensile_surface_stress_averaged_over_directions_N_per_m": 2.6, "outer_atoms_move_out_from_slab_middle_A": {"Te": 0.1}}, "structure": {"origin_choice": 2, "cell": {"a": 4.095, "c": 8.785}, "sites": [["Zr", "2c", 0.25, 0.25, 0.2635], ["Sn", "2a", 0.75, 0.25, 0], ["Te", "2c", 0.25, 0.25, 0.6198]], "relaxed_in": "r²SCAN", "starting_structure": "a calculated one from the Materials Project", "slab": {"atoms": 12, "thickness_A": 17.6, "surface_cell": {"a": 4.09, "b": 4.09, "gamma": 90.0}}}, "ground_state": {"method": "r²SCAN", "program": "dft", "energy_above_hull_meV_per_atom": 0, "magnetic_order": "none"}, "notes_on_the_results": {"notes": ["The atoms of so soft a crystal can stay where the learned potential left them, with forces under the limit, so the outer atoms' moves are unsure."]}, "run_times": {"this_property": ["The learned potential PET-OMat, first guess at the structure, which DFT may not use (6 atoms): 7 s on 4 vCPUs (Intel Xeon).", "The learned potential PET-OMat, screening and relaxations of candidate slabs, 3 runs (at most 112 atoms): from 26 s (1 face) to 1.8 min (12 faces) on 16 vCPUs (AMD EPYC), summing to 2.8 min.", "r²SCAN relaxation in a fixed cell, 4 runs (cell with vacuum): from 10 s (12 atoms, 81 k-points, 4 steps) to 3.0 min (48 atoms, 27 k-points, 6 steps) on 16 vCPUs (AMD EPYC), summing to 4.5 min.", "r²SCAN single point, 4 runs: from 22 s (6 atoms, 1,568 k-points) to 48 s (6 atoms, 1,512 k-points) on 4 vCPUs (AMD EPYC), summing to 2.3 min.", "r²SCAN single point, 4 runs: from 21 s (12 atoms, 896 k-points) to 3.6 min (48 atoms, 56 k-points, cell with vacuum) on 16 vCPUs (AMD EPYC), summing to 5.2 min.", "Together these used 3.5 vCPU-hours.", "These runs were for 4 cuts of its faces together."]}}